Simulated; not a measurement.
{"formula": "MnNi3Ga2", "space_group": "P4/mmm", "property": "optical response and colour of a metal", "method": {"name": "r²SCAN", "program": "dft", "known_error": "In our tests on 21 metals, its reflectance near 633 nm missed the measured one by 4 percentage points in the median, but by 19 to 28 in copper, TiN and AuAl₂, and in an earlier test by 38 in VN."}, "notes": ["The spectrum is that of independent particles, without local fields or spin–orbit coupling. The free electrons' damping isn't calculated, but taken as 0.1 eV. The transitions between bands are smeared by 0.1 eV, and their lifetimes, which would smooth peaks and dips, are left out.", "A reflectance is a flat surface's at normal incidence, and the colour is that of its mirror reflection in daylight. They and ε are means over polarisations. The film is free-standing and has that mean ε, and the sunlight is AM1.5G. The sphere is far smaller than the wavelength, and a value for a range is a mean over photon energy.", "These are the figures of the magnetic order that is given, and can change much with that order. The plasma energy and colour can be far off if the moments are false.", "The lowest plasmon is taken as the first energy at which ε₁ rises through zero with an ε₂ under 2, or under 5 if that zero is sharp. The strongest peak of energy loss can lie far higher. Over 8 eV ε₁ often grazes zero, so the plasmon can be many eV wide, and another zero could have counted. Its energy hasn't been tested against measurement.", "The remaining notes are on the crystal's structure and ground state.", "r²SCAN can give a metal moments that are too large, or that the real one lacks, and can choose the wrong order."], "caution": "The crystal's structure or ground state is in some doubt; see the notes after the results.", "values": {"unscreened_plasma_energy_of_free_electrons_eV": 4.98, "least_unscreened_plasma_energy_over_polarisations_eV": 2.71, "polarisation_of_plasmon_and_onset": "across c", "lowest_plasmon_eV": 15.91, "interband_onset_eV": null, "reflectance_percent": {"450 nm": 40, "550 nm": 46, "633 nm": 50, "650 nm": 52}, "permittivity_at_633_nm": {"ε1": -2.7, "ε2": 11}, "interband_ε2": {"0.5 eV": 82, "0.75 eV": 44, "1 eV": 31, "1.25 eV": 22, "1.5 eV": 15, "2 eV": 11, "3 eV": 9.9, "5 eV": 8.7}, "plasmonic_quality_−ε1/ε2_at_633_nm": 0.24, "colour_CIELAB": {"L*": 73, "a*": 2, "b*": 6, "C*": 7}, "sunlight_absorbed_by_an_opaque_piece_percent": 40, "daylight_through_a_10_nm_film_percent": 37, "width_of_hyperbolic_range_eV": 0.0, "absorption_of_a_small_sphere_in_water_um2_per_um3": {"400 to 700 nm": 21, "700 to 1350 nm": 6.3}, "mean_interband_ε2_from_800_to_2500_nm": 36}, "structure": {"cell": {"a": 2.935, "c": 8.4}, "sites": [["Mn", "1a", 0, 0, 0], ["Ni", "1d", 0.5, 0.5, 0.5], ["Ni", "2h", 0.5, 0.5, 0.1718], ["Ga", "2g", 0, 0, 0.3321]], "relaxed_in": "r²SCAN", "starting_structure": "a calculated one from the Alexandria database"}, "ground_state": {"method": "r²SCAN", "program": "dft", "energy_above_hull_meV_per_atom": 56, "magnetic_order": "antiferromagnetic", "kind_of_order_is_decided_in_this_method": false}, "notes_on_the_results": {"notes": ["The free electrons' plasma energy is 4.98 eV (5.8 across c and 2.7 along c). The plasmon is given for light polarised across c, where the crystal conducts best. That polarisation's ε₁ first rises through zero at 2.59 eV, but with an ε₂ of 11 that is too damped to count as a plasmon. The lowest zero that is sharp, or has little loss, is the plasmon at 15.91 eV.", "Up to 8 eV, the mean ε₂ of the transitions between bands has local peaks of 14 at 4.3 eV and 11 at 5.7 eV. For light polarised across c, the ε₂ of the transitions between bands is already over 1 at 0.3 eV, the lowest energy that is looked at, so no onset is given. A clear window, in which it stays under 1 just above the plasmon, is looked for only where the plasmon lies under 5 eV.", "At 633 nm, depending on the polarisation, it reflects 52% across c and 45% along c, a contrast of 7 points.", "The absorption of a small sphere of it in water has no strong, clear peak between 0.5 and 5 eV, but rises to 54 μm² per μm³ by 5 eV. The sphere's plasmon needs ε₁ near −3.5 and a small ε₂.", "From 4.70 eV to 5.16 eV, ε₁ is negative for one polarisation and positive for another, and that is the widest of several such stretches. But to count as hyperbolic it has to be larger in size than ε₂ in both, and no such range is 0.05 eV wide. Within that stretch it comes nearest at 4.96 eV, where ε is −0.72 + 8.7i across c and 0.54 + 8.9i along c.", "The remaining notes are on the crystal's structure and ground state.", "Another structure of this formula, one from Alexandria in space group P-3m1, lies 33 meV per atom below the crystal.", "The magnetic order is undecided, since the lowest states are too close to rank with confidence."]}, "run_times": {"this_property": ["r²SCAN single point with independent-particle optics (12 atoms, 576 k-points, 288-point k-mesh for the optics, 186 bands, k·p interpolation between the k-points, spin-polarised): 2.6 min on 16 vCPUs (Intel Xeon)."]}}